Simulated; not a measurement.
{"formula": "TlPtF6", "space_group": "R-3", "property": "spin–orbit splittings at the band edges", "method": {"name": "r²SCAN with spin–orbit coupling", "program": "dft", "known_error": "In our tests on 11 semiconductors with no atom heavier than tellurium, r²SCAN's split-off energies were typically 5% under the measured ones (in Carrier and Wei, arXiv:cond-mat/0403409), while its gaps are usually too narrow, and its spin splittings have had only one test against measurement (Sakano et al., arXiv:1205.3005)."}, "notes": ["The bands, and so the gap, were made self-consistent with spin–orbit coupling, with no atom moved.", "The crystal has an inversion, which with time reversal keeps every level twofold, so no band's spins are split.", "Coordinates of k are in the reciprocal axes of the conventional cell.", "The remaining notes are on the crystal's structure and ground state.", "In our tests on compounds of Rh, Ir, Pd, Pt or Au with oxygen or a halogen, the gap in r²SCAN was typically 30 to 50% narrower than HSE06's, which may itself be too wide."], "values": {"r²SCAN_gap_without_the_coupling_eV": 1.36, "r²SCAN_gap_with_the_coupling_eV": 1.27, "valence_top_at": "zone-boundary point k = (0.5, 0, 0.5)", "conduction_bottom_at": "zone-boundary point k = (0, 0, 1.5)", "valence_spin_splitting_meV": 0, "valence_spin_splitting_coefficient_α_eV_Å": 0, "conduction_spin_splitting_meV": 0, "conduction_spin_splitting_coefficient_α_eV_Å": 0}, "structure": {"cell": {"a": 5.223, "c": 32.563}, "sites": [["Tl", "3a", 0, 0, 0], ["Tl", "3b", 0, 0, 0.5], ["Pt", "6c", 0, 0, 0.2388], ["F", "18f", 0.0157, 0.3606, 0.4635], ["F", "18f", 0.0076, 0.3002, 0.2726]], "relaxed_in": "r²SCAN", "starting_structure": "a guess, made by putting other elements into another crystal's structure, and relaxing or resizing it with learned potentials"}, "ground_state": {"method": "r²SCAN", "program": "dft", "energy_above_hull_meV_per_atom": 9, "magnetic_order": "none"}, "notes_on_the_results": {"notes": ["Without the coupling, neither edge is a threefold level that lies clear of the other bands, so no split-off energy is given."]}, "run_times": {"this_property": ["r²SCAN+SOC single point with band energies (16 atoms, 49 k-points, with a search for the band edges over many further k-points): 16 s on 16 vCPUs (AMD EPYC)."]}}